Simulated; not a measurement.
{"formula": "Zr5Ru4Pd", "space_group": "P4/mmm", "property": "Bader charges", "method": {"name": "r²SCAN, with Bader's analysis of the density", "program": "our DFT code", "known_error": "In our tests on over 100 crystals, our DFT code's and VASP's mean charges of an element differed by 0.01 e in the median, and by about 0.3 e at most, in perchlorates, where our DFT code's match a calculation with all the electrons."}, "notes": ["A Bader charge is not an oxidation state: in a salt it's usually smaller, and in an alloy it also counts how the atoms share the space.", "Our own script averages the atoms' charges, and gives any maximum of the density on a bond between two like atoms of a non-metal or metalloid to those atoms.", "Electrons between the atoms, as in an electride, count as an atom's unless the density has a maximum there."], "values": {"mean_charges_e": {"Zr": 1.54, "Ru": -1.58, "Pd": -1.36}, "mean_basin_volumes_Å3": {"Zr": 13.4, "Ru": 21.7, "Pd": 22.3}}, "structure": {"cell": {"a": 3.233, "c": 16.84}, "sites": [["Zr", "1a", 0, 0, 0], ["Zr", "2g", 0, 0, 0.1955], ["Zr", "2g", 0, 0, 0.392], ["Ru", "2h", 0.5, 0.5, 0.0976], ["Ru", "2h", 0.5, 0.5, 0.2937], ["Pd", "1d", 0.5, 0.5, 0.5]], "relaxed_in": "r²SCAN", "starting_structure": "a calculated one from the Alexandria database"}, "ground_state": {"method": "r²SCAN", "program": "our DFT code", "energy_above_hull_meV_per_atom": 30, "magnetic_order": "none"}, "run_times": {"this_property": ["Our DFT code, r²SCAN single point with Bader charges (10 atoms, 484 k-points): 25 s on 4 vCPUs (AMD EPYC)."]}}